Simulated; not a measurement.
{"formula": "Ge13Si16P3", "space_group": "P1", "property": "Bader charges", "method": {"name": "r²SCAN, with Bader's analysis of the density", "program": "our DFT code", "known_error": "In our tests on over 100 crystals, our DFT code's and VASP's mean charges of an element differed by 0.01 e in the median, and by about 0.3 e at most, in perchlorates, where our DFT code's match a calculation with all the electrons."}, "notes": ["Sites are numbered by element in the order of the structure's list, and are given only where an element's atoms differ by 0.05 e or more.", "A Bader charge is not an oxidation state: in a salt it's usually smaller, and in an alloy it also counts how the atoms share the space.", "Our own script averages the atoms' charges, and gives any maximum of the density on a bond between two like atoms of a non-metal or metalloid to those atoms.", "Electrons between the atoms, as in an electride, count as an atom's unless the density has a maximum there."], "values": {"mean_charges_e": {"Ge": -0.13, "Si": 0.33, "P": -1.2}, "charges_of_unlike_sites_e": {"Ge1": -0.17, "Ge2": -0.1, "Ge3": -0.09, "Ge4": -0.3, "Ge5": -0.04, "Ge6": -0.2, "Ge7": 0.01, "Ge8": -0.27, "Ge9": -0.35, "Ge10": 0.03, "Ge11": -0.22, "Ge12": -0.09, "Ge13": 0.16, "Si1": 0.2, "Si2": 0.2, "Si3": 0.55, "Si4": 0.13, "Si5": 0.42, "Si6": 0.13, "Si7": 0.41, "Si8": 0.82, "Si9": 0.26, "Si10": 0.18, "Si11": 0.46, "Si12": 0.14, "Si13": 0.61, "Si14": 0.4, "Si15": 0.23, "Si16": 0.1, "P1": -1.16, "P2": -1.05, "P3": -1.38}, "mean_basin_volumes_Å3": {"Ge": 22.2, "Si": 18.8, "P": 25.4}}, "structure": {"cell": {"a": 5.43, "b": 11.107, "c": 12.226, "alpha": 64.72, "beta": 89.52, "gamma": 89.71}, "sites": [["Ge", "1a", 0, 0, 0], ["Ge", "1a", 0.0042, 0.7434, 0.503], ["Ge", "1a", 0.2347, 0.4283, 0.3745], ["Ge", "1a", 0.2506, 0.6756, 0.8729], ["Ge", "1a", 0.2534, 0.0578, 0.615], ["Ge", "1a", 0.2529, 0.8098, 0.1266], ["Ge", "1a", 0.504, 0.3754, 0.2402], ["Ge", "1a", 0.4941, 0.4926, 0.5027], ["Ge", "1a", 0.4997, 0.2398, 1.0032], ["Ge", "1a", 0.736, 0.9365, 0.8714], ["Ge", "1a", 0.747, 0.5688, 0.112], ["Ge", "1a", 0.9911, 0.6235, 0.25], ["Ge", "1a", 0.9979, 0.8669, 0.7442], ["Si", "1a", 0.234, 0.306, 0.1252], ["Si", "1a", 0.2423, 0.5517, 0.6322], ["Si", "1a", 0.2498, 0.1846, 0.8707], ["Si", "1a", 0.2515, 0.9378, 0.3804], ["Si", "1a", 0.4898, 0.75, 0.9939], ["Si", "1a", 0.4989, 0.8716, 0.2558], ["Si", "1a", 0.5113, 0.6064, 0.7522], ["Si", "1a", 0.536, 0.9911, 0.4987], ["Si", "1a", 0.7358, 0.6846, 0.3779], ["Si", "1a", 0.7462, 0.0549, 0.1349], ["Si", "1a", 0.7443, 0.304, 0.6261], ["Si", "1a", 0.7513, 0.4248, 0.8765], ["Si", "1a", 0.9871, 0.2401, 0.4981], ["Si", "1a", 1.0015, 0.12, 0.256], ["Si", "1a", 1.0012, 0.4901, 0.997], ["Si", "1a", 1.0003, 0.3648, 0.7495], ["P", "1a", 0.4944, 0.1275, 0.745], ["P", "1a", 0.7307, 0.7964, 0.6292], ["P", "1a", 0.7433, 0.1812, 0.375]], "relaxed_in": "r²SCAN", "starting_structure": "a calculated one from the Open Quantum Materials Database"}, "ground_state": {"method": "r²SCAN", "program": "our DFT code", "energy_above_hull_meV_per_atom": 96, "magnetic_order": "none"}, "notes_on_the_results": {"notes": ["The remaining notes are on the crystal's structure and ground state.", "The ground state's Fermi level lies about 0.8 eV above a gap of about 0.3 eV, with 3 electrons between them for every 32 atoms."]}, "run_times": {"this_property": ["Our DFT code, r²SCAN single point with Bader charges (32 atoms, 144 k-points): 2.8 min on 16 vCPUs (Intel Xeon)."]}}